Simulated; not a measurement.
{"formula": "Hf2InSb3", "space_group": "P-4m2", "property": "Bader charges", "method": {"name": "r²SCAN, with Bader's analysis of the density", "program": "our DFT code", "known_error": "In our tests on over 100 crystals, our DFT code's and VASP's mean charges of an element differed by 0.01 e in the median, and by about 0.3 e at most, in perchlorates, where our DFT code's match a calculation with all the electrons."}, "notes": ["Sites are numbered by element in the order of the structure's list, and are given only where an element's atoms differ by 0.05 e or more.", "A Bader charge is not an oxidation state: in a salt it's usually smaller, and in an alloy it also counts how the atoms share the space.", "Our own script averages the atoms' charges, and gives any maximum of the density on a bond between two like atoms of a non-metal or metalloid to those atoms.", "Electrons between the atoms, as in an electride, count as an atom's unless the density has a maximum there.", "The values leave out spin–orbit coupling."], "values": {"mean_charges_e": {"Hf": 1.45, "In": -0.16, "Sb": -0.92}, "charges_of_unlike_sites_e": {"Sb1": -0.82, "Sb2": -0.96}, "mean_basin_volumes_Å3": {"Hf": 16.1, "In": 21.7, "Sb": 29.1}}, "structure": {"cell": {"a": 4.023, "c": 8.733}, "sites": [["Hf", "2g", 0, 0.5, 0.269], ["In", "1a", 0, 0, 0], ["Sb", "1b", 0.5, 0.5, 0], ["Sb", "2g", 0, 0.5, 0.6163]], "relaxed_in": "r²SCAN", "starting_structure": "a calculated one from the Alexandria database"}, "ground_state": {"method": "r²SCAN", "program": "our DFT code", "energy_above_hull_meV_per_atom": 81, "magnetic_order": "none"}, "run_times": {"this_property": ["Our DFT code, r²SCAN single point with Bader charges (6 atoms, 576 k-points): 32 s on 4 vCPUs (Intel Xeon)."]}}